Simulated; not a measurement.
{"series": "Permittivity and gap: perovskite SrTiO₃ with 1 Al for Ti and 1 M for Ti in 8 formula units, in the lowest arrangement found, stress-free", "what_changes": "M", "about": "These values are gathered from the members' own records, and the series may have further members that aren't given here. A pair of members is compared in the methods that have both. The methods disagree on it if two put it in opposite orders, each by more than any stated margin, and it's otherwise too close to tell if one is within that margin. Signs are counted likewise. A percentage is null where the mean size is within the margin. Agreement between methods doesn't show that they're right.", "quantities": [{"quantity": "1000 over the mean static permittivity", "methods_and_checks": ["DFT in VASP at 0 K, in small ordered cells, from structures that the learned potential PET-MAD proposed. Each functional has its own relaxations. A ferroelectric cell's permittivity is that of one frozen domain. So a dopant or strain that makes it more polar can lower it here, and yet raise it at room temperature, by bringing the Curie point nearer. No such permittivity has a check against measurements. Of the checks against measurements that bear on such cells, r²SCAN+rVV10 passed 2 and missed 3, as the members' records say. It missed the check of changes with doping and alloying. A doped cell is one arrangement in one shape of cell, either of which can decide the sign of a change. Undoped SrTiO₃ is slightly ferroelectric here in r²SCAN+rVV10 and PBEsol, but not in the LDA, so a change that undoes this can raise its permittivity. The real crystal isn't polar even when cold, because of its ions' quantum motion, which is left out here."], "members": [{"member": "Nb", "note": "As the cell repeats, its added Nb and Al atoms form endless rows of sites under 4 Å apart. By formal charges, its ions' shifts give a polarisation in µC/cm² of 4.9 in r²SCAN+rVV10, 6 in PBEsol and 3.3 in the LDA. Its own record lists a doubt.", "r²SCAN+rVV10": 5.4, "PBEsol": 4.3, "LDA": 5.7}, {"member": "Ta", "note": "As the cell repeats, its added Ta and Al atoms form endless rows of sites under 4 Å apart. By formal charges, its ions' shifts give a polarisation in µC/cm² of 4.8 in r²SCAN+rVV10, 5.9 in PBEsol and 3.5 in the LDA. Its own record lists a doubt.", "r²SCAN+rVV10": 5.6, "LDA": 6.4}]}, {"quantity": "the permittivity between fields of ±1 MV/cm along the most polarisable axis", "methods_and_checks": ["DFT in VASP at 0 K, in small ordered cells, from structures that the learned potential PET-MAD proposed. Each functional has its own relaxations. Of the checks against measurements that bear on such cells, r²SCAN+rVV10 passed none and missed 1, as the members' records say. A doped cell is one arrangement in one shape of cell, either of which can decide the sign of a change."], "members": [{"member": "Nb", "note": "As the cell repeats, its added Nb and Al atoms form endless rows of sites under 4 Å apart. Its own record lists a doubt.", "r²SCAN+rVV10": 148.0, "PBEsol": 158.0, "LDA": 126.0}, {"member": "Ta", "note": "As the cell repeats, its added Ta and Al atoms form endless rows of sites under 4 Å apart. Its own record lists a doubt.", "r²SCAN+rVV10": 147.0, "LDA": 126.0}]}, {"quantity": "the gap, in eV", "methods_and_checks": ["DFT in VASP at 0 K, in small ordered cells, from structures that the learned potential PET-MAD proposed. Each functional has its own relaxations, but for the hybrids and any G₀W₀, which are on the r²SCAN+rVV10 structures. Of the checks against measurements that bear on such cells, HSE06 passed 1 and missed none, as the members' records say. A doped cell is one arrangement in one shape of cell, either of which can decide the sign of a change."], "members": [{"member": "Nb", "note": "As the cell repeats, its added Nb and Al atoms form endless rows of sites under 4 Å apart. Its own record lists a doubt.", "r²SCAN+rVV10": 2.29, "PBEsol": 1.95, "LDA": 1.91, "HSE06": 3.38, "dielectric-dependent hybrid": 3.42}, {"member": "Ta", "note": "As the cell repeats, its added Ta and Al atoms form endless rows of sites under 4 Å apart. Its own record lists a doubt.", "r²SCAN+rVV10": 2.3, "PBEsol": 1.96, "LDA": 1.91, "HSE06": 3.42, "dielectric-dependent hybrid": 3.48}], "agreement": {"margin": 0.02, "all methods": {"on_each_member's_sign": {"agree": 2, "disagree": 0}, "on_each_pair's_order": {"agree": 0, "disagree": 0, "too_close_to_tell": 1}}, "PBEsol against r²SCAN+rVV10": {"on_each_member's_sign": {"agree": 2, "disagree": 0}, "on_each_pair's_order": {"agree": 0, "disagree": 0, "too_close_to_tell": 1}, "mean_difference": -0.34, "mean_absolute_difference_as_percent_of_the_mean_size": 14.8, "mean_absolute_difference_in_changes_between_members_as_percent_of_their_mean_size": null}, "LDA against r²SCAN+rVV10": {"on_each_member's_sign": {"agree": 2, "disagree": 0}, "on_each_pair's_order": {"agree": 0, "disagree": 0, "too_close_to_tell": 1}, "mean_difference": -0.385, "mean_absolute_difference_as_percent_of_the_mean_size": 16.8, "mean_absolute_difference_in_changes_between_members_as_percent_of_their_mean_size": null}, "HSE06 against r²SCAN+rVV10": {"on_each_member's_sign": {"agree": 2, "disagree": 0}, "on_each_pair's_order": {"agree": 0, "disagree": 0, "too_close_to_tell": 1}, "mean_difference": 1.1, "mean_absolute_difference_as_percent_of_the_mean_size": 48.1, "mean_absolute_difference_in_changes_between_members_as_percent_of_their_mean_size": null}, "dielectric-dependent hybrid against r²SCAN+rVV10": {"on_each_member's_sign": {"agree": 2, "disagree": 0}, "on_each_pair's_order": {"agree": 0, "disagree": 0, "too_close_to_tell": 1}, "mean_difference": 1.16, "mean_absolute_difference_as_percent_of_the_mean_size": 50.3, "mean_absolute_difference_in_changes_between_members_as_percent_of_their_mean_size": null}}}]}